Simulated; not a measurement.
{"formula": "Ba2PrRuO6", "space_group": "C2/m", "property": "refractive index and optical absorption", "method": {"name": "r²SCAN by independent particles, moved to HSE06's gap, without excitons, local fields, phonons or spin–orbit coupling", "program": "our DFT code", "known_error": "We have no test on magnets or with 4f electrons held in the core, and in our tests on 54 other crystals with direct gaps over 1.2 eV, it missed the refractive index measured below the gap by 3% on average."}, "notes": ["The onsets share the error of HSE06's gap. In our one test on a magnet of a 4d or 5d metal HSE06's gap was about 2 eV wider than the measured one, and in 44 magnetic insulators of 3d metals it missed by 0.7 eV on average.", "The remaining notes are on the crystal's structure and ground state.", "Pr is calculated as trivalent, with its 4f electrons held in the core, so their moment and levels are left out. Its PAW file is pslibrary's, regenerated with an added f projector that was set by agreement with VASP.", "Pr's filled 4f level can really lie above the anions' bands, and narrow the gap greatly.", "r²SCAN can choose the wrong magnetic order, or give one to a crystal that really has none."], "caution": "Some of these results are doubtful; see the notes after them.", "structure": {"cell": {"a": 10.426, "b": 6.018, "c": 6.074, "beta": 125.27}, "sites": [["Ba", "4i", 0.2482, 0, 0.7453], ["Pr", "2a", 0, 0, 0], ["Ru", "2d", 0, 0.5, 0.5], ["O", "4i", 0.273, 0, 0.2243], ["O", "8j", 0.0258, 0.2707, 0.2998]], "relaxed_in": "r²SCAN", "starting_structure": "a calculated one from the Materials Project"}, "values": {"refractive_index_at_long_wavelengths": 2.24, "electronic_permittivity": 5.02, "refractive_index_at_589_nm": 2.37, "refractive_index_at_589_nm_by_polarisation": {"along b": 2.35, "along c": 2.36, "perpendicular to the bc plane": 2.4}, "birefringence_at_long_wavelengths": 0.027, "birefringence_at_589_nm": 0.049, "abbe_number": null, "onset_of_direct_absorption_at_1_per_μm_eV": 2.98, "onset_above_band_gap_eV": 0.64, "onset_of_direct_absorption_at_10_per_μm_eV": 3.07, "direct_absorption_at_589_nm_per_μm": 0, "efficiency_of_an_ideal_solar_cell_0.5_μm_thick_by_direct_absorption_percent": 5.0}, "ground_state": {"method": "r²SCAN", "program": "our DFT code", "energy_above_hull_meV_per_atom": 0, "magnetic_order_without_4f_moments": "antiferromagnetic"}, "notes_on_the_results": {"notes": ["Every transition is moved up by 1.25 eV, which makes the least direct gap 2.46 eV, as in HSE06. The band gap in HSE06 is 2.35 eV, and without phonons nothing is absorbed between the two.", "The transition across r²SCAN's least direct gap is weak: its Kane energy 2|p|²/m is 0.02 eV, as a mean over polarisations. That is summed over the 2 transitions within about 0.03 eV of the lowest. The first transition at that point whose mean Kane energy is 1 eV or more lies 1.82 eV higher.", "Direct absorption that is under 1 per μm, but can still matter in a thick piece, begins at the least direct gap of 2.46 eV.", "The polarisations' onsets lie close together: their spread, from where one reaches 1 per μm to where all do, is 0.03 eV.", "Up to 9 eV, the mean ε₂, smoothed by 0.1 eV, has peaks of 4.2 at 3.2 eV, 6.3 at 4.5 eV, 5.2 at 6.8 eV and 6.7 at 7.9 eV.", "The mean index rises by 0.1430 from 656 to 486 nm, for an Abbe number of 9.6, which doesn't count, since the crystal absorbs at or near those wavelengths.", "Sunlight (AM1.5G) offers 8.3 mA/cm² above the band gap of 2.35 eV, of which a film 500 nm thick on a mirror, with no reflection at its front, absorbs 2.7 by direct transitions. With only the radiative loss of a perfect absorber with that gap, a film's efficiency would be 5.0%. That is as uncertain as the absorption near the edge.", "The shift exceeds the gap that it corrects, so the strength of the absorption near the edge is uncertain. Where that absorption is strong, the index is uncertain too, even at long wavelengths. In a magnet one shift for all transitions is crude, and those within an ion's own shell, which colour many such crystals, are missing. The 4f electrons of Pr are held in the core, so every transition from or to them is missing, and the real crystal can absorb light below these onsets.", "The remaining notes are on the crystal's structure and ground state.", "The crystal's relaxation began in space group P2_1/c with 20 atoms in the primitive cell, and ended within 0.03 Å of the higher symmetry of space group C2/m.", "Without a U, the gap in r²SCAN of a compound with moments on an open d shell can be several times too narrow.", "The ground state leaves out spin–orbit coupling, which is strong on Ru, and can change or remove the moments, and with them the order and any gap."]}, "run_times": {"this_property": ["Our DFT code, HSE06 single point with band energies (20 atoms, 24 k-points, bands at 6 k-points, spin-polarised): 6.7 min on 16 vCPUs (AMD EPYC).", "Our DFT code, r²SCAN single point with independent-particle optics (20 atoms, 108 k-points, 188 bands, k·p interpolation between the k-points, spin-polarised): 1.7 min on 16 vCPUs (AMD EPYC).", "Our DFT code, r²SCAN single point with independent-particle optics (20 atoms, 108 k-points, 1 k-point for the optics, 67 empty bands, spin-polarised): 59 s on 16 vCPUs (AMD EPYC).", "Together these used 2.5 vCPU-hours."]}}